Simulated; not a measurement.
{"formula": "Ta6Fe5Co", "space_group": "Immm", "property": "Bader charges", "method": {"name": "r²SCAN, with Bader's analysis of the density", "program": "our DFT code", "known_error": "In our tests on over 100 crystals, our DFT code's and VASP's mean charges of an element differed by 0.01 e in the median, and by about 0.3 e at most, in perchlorates, where our DFT code's match a calculation with all the electrons."}, "notes": ["A Bader charge is not an oxidation state: in a salt it's usually smaller, and in an alloy it also counts how the atoms share the space.", "Our own script averages the atoms' charges, and gives any maximum of the density on a bond between two like atoms of a non-metal or metalloid to those atoms.", "Electrons between the atoms, as in an electride, count as an atom's unless the density has a maximum there.", "The values leave out spin–orbit coupling.", "The remaining notes are on the crystal's structure and ground state.", "r²SCAN puts the magnetic metals Cr, Fe and Co too low in energy beside many of their compounds, so one that has been made can seem unstable, most of all where that element is among its competing phases.", "r²SCAN can give a metal moments that are too large, or that the real one lacks, and can choose the wrong order."], "values": {"mean_charges_e": {"Ta": 0.84, "Fe": -0.84, "Co": -0.88}, "mean_basin_volumes_Å3": {"Ta": 14.7, "Fe": 14.1, "Co": 14.1}}, "structure": {"cell": {"a": 4.33, "b": 6.131, "c": 12.986}, "sites": [["Ta", "4g", 0, 0.2482, 0], ["Ta", "8l", 0, 0.2509, 0.3326], ["Fe", "2b", 0, 0.5, 0.5], ["Fe", "4i", 0, 0, 0.1672], ["Fe", "4j", 0.5, 0, 0.3353], ["Co", "2c", 0.5, 0.5, 0]], "relaxed_in": "r²SCAN", "starting_structure": "a calculated one from the Alexandria database"}, "ground_state": {"method": "r²SCAN", "program": "our DFT code", "energy_above_hull_meV_per_atom": 43, "magnetic_order": "ferromagnetic"}, "run_times": {"this_property": ["Our DFT code, r²SCAN single point with Bader charges (12 atoms, 576 k-points, spin-polarised): 31 s on 16 vCPUs (AMD EPYC)."]}}